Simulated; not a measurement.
{"formula": "TiIrAu", "space_group": "Cmcm", "property": "plasma frequency and Fermi velocity", "method": {"name": "r²SCAN", "program": "The DFT code and BoltzTraP2 26.3.1", "known_error": "In our tests on 28 metals, its plasma frequencies missed the measured ones by 13% in the median and were mostly too high, most of all in the magnets Fe and FeSn, at 1.7 and 2.6 times the measured."}, "notes": ["BoltzTraP2 interpolated the bands from 390 irreducible k-points. The sums over the Fermi surface are at 300 K, without spin–orbit coupling. The plasma frequency is Drude's, unscreened. All electrons are taken to have one mean free path λ, which isn't calculated. Correlations that make electrons heavier are left out."], "values": {"plasma_frequency_eV": 3.62, "rms_fermi_velocity_1e5_m_per_s": 4.64, "resistivity_times_mean_free_path_1e-16_ohm_m2": 18.0, "lowest_plasma_frequency_eV": 2.34, "highest_plasma_frequency_eV": 4.2, "resistivity_times_mean_free_path_along_best_axis_1e-16_ohm_m2": 13.3, "resistivity_times_mean_free_path_along_worst_axis_1e-16_ohm_m2": 39.6}, "structure": {"cell": {"a": 2.99, "b": 14.368, "c": 4.412}, "sites": [["Ti", "4c", 0, 0.0907, 0.25], ["Ir", "4c", 0, 0.4395, 0.25], ["Au", "4c", 0, 0.7716, 0.25]], "relaxed_in": "r²SCAN", "starting_structure": "a calculated one from the Alexandria database"}, "ground_state": {"method": "r²SCAN", "program": "dft", "energy_above_hull_meV_per_atom": 77, "magnetic_order": "none"}, "notes_on_the_results": {"notes": ["The plasma frequency is 4.20 eV along a, 4.04 along c and 2.34 along b, with a root mean square of 3.62. On their own k-mesh, these sums have 0.37 states per eV and atom at the Fermi level.", "The resistivity times λ is 13.3 × 10⁻¹⁶ Ω m² along a, 15.1 along c and 39.6 along b, with a harmonic mean of 18.0."]}, "run_times": {"this_property": ["r²SCAN single point with band energies, 2 runs (6 atoms, 450 k-points): 37 s (bands at 170 k-points) and 47 s (bands at 320 k-points) on 4 vCPUs (Intel Xeon).", "r²SCAN single point with band energies (6 atoms, 450 k-points, bands at 390 k-points): 4 s on 16 vCPUs (AMD EPYC).", "BoltzTraP2, band interpolation and Boltzmann transport, 2 runs (6 atoms, 6 bands): 3 s (170 irreducible k-points) and 3 s (390 irreducible k-points) on 4 vCPUs (AMD EPYC).", "Together these used 7.1 vCPU-minutes."]}}